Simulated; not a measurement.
{"formula": "Ag2In2Te3Se", "space_group": "C2", "property": "orbital make-up of the electronic states", "method": {"name": "r²SCAN+rVV10, with Löwdin's projections of the states", "program": "our DFT code", "known_error": "In our tests on 61 crystals, our DFT code and VASP agreed within 0.05 eV on a centre and 1 point on a share nine times in ten, but another choice of orbitals often changes a share by 10 to 60% of itself, and typically moves a centre by 0.1 eV, or by 0.3 for an early metal's d and 0.7 for a metal's p."}, "notes": ["Our DFT code projects the states on free atoms' orbitals, made orthogonal by Löwdin's method, and our own script averages over energy, so counts and shares are approximate.", "A shell's centre is the mean energy of the middle 80% of its filled states, over all its element's atoms, and its marks are the means around their 10% and 90% points. Its count includes its share of the bonds, so a formally empty shell has one too.", "Energies are from the valence-band top, and states are counted down to −12 eV, or −17 for In 5s, In 5p, Te 5s, Te 5p and Se 4p. A shell may have gaps between its marks, so its centre is a mean and needn't be a level. Weight in a distant band can pull a mark far out, and the centre too.", "The shares of the highest filled and the lowest empty state are means over any states that are degenerate with them. Those within 0.3 eV can differ, since a flatter band nearby can outweigh that state.", "The rest of the states lies in shells that aren't named, such as most elements' outer s, or in no orbital, as between the atoms. Most metals' empty p shells aren't projected on, so their neighbours' counts and shares take in part of that weight.", "These states are calculated without spin–orbit coupling, which would split In 5p, Se 4p and Te 5p, and could mix or swap the make-up of the band edges.", "The remaining notes are on the crystal's structure and ground state.", "The ground state's two gaps alone don't show whether spin–orbit coupling has inverted the bands.", "r²SCAN+rVV10 puts Cu's and Ag's filled d levels too high, so such a compound's gap is typically 0.6 to 1.1 eV too narrow, and can close.", "With spin–orbit coupling a gap in r²SCAN+rVV10 is usually too narrow, unless the bands are inverted, so it needn't be nearer the real one than the gap without."], "caution": "Some of these results are doubtful; see the notes after them.", "structure": {"cell": {"a": 13.976, "b": 6.409, "c": 6.364, "beta": 116.45}, "sites": [["Ag", "4c", 0.1182, 0, 0.8542], ["In", "4c", 0.1224, 0.4797, 0.381], ["Te", "2a", 0, 0.739, 0], ["Te", "4c", 0.2503, 0.7358, 0.7579], ["Se", "2b", 0, 0.2464, 0.5]], "relaxed_in": "r²SCAN+rVV10", "starting_structure": "a calculated one from the Open Quantum Materials Database"}, "values": {"filled_shells": {"Ag 4d": {"electrons_per_atom": 9.9, "centre_eV": -3.73, "lower_mark_eV": -4.4, "upper_mark_eV": -1.9}, "In 5s": {"electrons_per_atom": 1.1, "centre_eV": -6.22, "lower_mark_eV": -11.7, "upper_mark_eV": -3.4}, "In 5p": {"electrons_per_atom": 1.7, "centre_eV": null, "lower_mark_eV": null, "upper_mark_eV": -1.5}, "Te 5s": {"electrons_per_atom": 1.7, "centre_eV": -11.19, "lower_mark_eV": -11.7, "upper_mark_eV": -7.8}, "Te 5p": {"electrons_per_atom": 4.5, "centre_eV": -2.57, "lower_mark_eV": -5.1, "upper_mark_eV": -0.6}, "Se 4p": {"electrons_per_atom": 4.7, "centre_eV": -3.06, "lower_mark_eV": -5.4, "upper_mark_eV": -1.0}}, "shares_within_0.3_eV_of_the_valence_band_top_percent": {"Te 5p": 63, "Ag 4d": 17, "Se 4p": 15, "In 5p": 2, "the rest": 3}, "shares_within_0.3_eV_of_the_conduction_band_bottom_percent": {"In 5s": 29, "Te 5p": 19, "Te 5s": 14, "Se 4p": 5, "Ag 4d": 2, "In 5p": 1, "the rest": 30}, "shares_of_the_highest_filled_state_percent": {"Te 5p": 64, "Ag 4d": 17, "Se 4p": 17, "the rest": 2}, "shares_of_the_lowest_empty_state_percent": {"In 5s": 32, "Te 5s": 17, "Te 5p": 11, "Se 4p": 3, "In 5p": 1, "the rest": 36}}, "ground_state": {"method": "r²SCAN+rVV10", "program": "our DFT code", "energy_above_hull_meV_per_atom": 6, "magnetic_order": "none"}, "notes_on_the_results": {"notes": ["Part of In 5p lies far down, among the s bands, which pull its lower mark down to −11.7 eV, and can pull its centre too, which comes out at −4.74 eV, so neither is given as a value.", "At the conduction-band bottom the band is so light that few k-points lie near it, so the shares within 0.3 eV of it may be off by 10 points."]}, "run_times": {"this_property": ["Our DFT code, r²SCAN+rVV10 single point with density of states (8 atoms, 5×5×5 k-mesh, 10×10×10 k-mesh for the density of states): 46 s on 16 vCPUs (AMD EPYC)."]}}